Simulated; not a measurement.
{"formula": "KRaEuWO6", "space_group": "F-43m", "property": "relaxed structure and formation energy", "method": {"name": "r²SCAN", "program": "dft", "known_error": "On oxides and halides in our tests, it missed measured formation enthalpies by 0.07 eV per atom and volumes by 1% on average."}, "notes": ["DFT took every step of the relaxation. No distortion of lower symmetry was looked for, except any that an order of spins or orbitals brings, so the crystal may be unstable against one.", "The values with spin–orbit coupling rest on a further run, with no atom moved and the spins started along c. All the others leave it out.", "The hull is built from a list of measured and predicted phases of these elements, in the same method. Most of those were relaxed by a learned potential and then loosely by DFT, which in a few left the potential's cell as it was.", "In our tests the cohesive energies of 22 transition metals missed by 0.4 eV per atom on average, and a compound carries its elements' errors in proportion.", "Our list of phases has no other structure of this formula, so none was compared.", "Nearly all the compounds of Ra from which the hull is built are copies of like elements' compounds, so a missing competing phase is likelier than usual.", "r²SCAN puts Eu's filled 4f levels too high, which narrows the gap of a compound of divalent Eu or closes it, and its volume can be 5% too small. It also binds trivalent Eu too weakly, by about 0.6 eV for each Eu atom beyond its usual error, in our test against measurement.", "Radium has no stable isotope, so this crystal is radioactive.", "Beside the open 4f shell of trivalent Ce, Eu or Yb, the gap in r²SCAN usually opens at the 4f levels, and was 4 to 8 times too narrow in our tests on five oxides.", "r²SCAN can choose the wrong magnetic order, or give one to a crystal that really has none."], "caution": "Some of these results are doubtful; see the notes after them.", "values": {"formation_energy_eV_per_atom": -2.758, "energy_above_hull_meV_per_atom": 1, "cohesive_energy_eV_per_atom": 5.71, "band_gap_eV": 0.46, "gap_is_direct": false, "least_direct_gap_eV": 0.66, "density_g_per_cm3": 7.62, "volume_Å3_per_atom": 15.18, "magnetic_order": "ferromagnetic", "kind_of_order_is_decided_in_this_method": false, "net_moment_μB_per_formula_unit": 6.0, "formation_energy_with_spin_orbit_eV_per_atom": -2.759, "band_gap_with_spin_orbit_eV": 0.42, "dimensions_of_bonding": 3, "is_polar": false, "nearest_neighbours_Å": {"W–O": 1.93, "Eu–O": 2.3, "K–O": 3.0, "Ra–O": 3.0}, "neighbours": {"K": "12 O at 3.00 Å [KO₁₂ cuboctahedron]", "Ra": "12 O at 3.00 Å [RaO₁₂ cuboctahedron]", "Eu": "6 O at 2.30 Å [EuO₆ octahedron]", "W": "6 O at 1.93 Å [WO₆ octahedron]", "O": "1 W at 1.93 Å, 1 Eu at 2.30 Å, 2 Ra at 3.00 Å and 2 K at 3.00 Å"}, "shortest_distances_of_other_pairs_Å": {"K–Eu": 3.67, "K–W": 3.67, "Ra–Eu": 3.67, "Ra–W": 3.67}, "lowest_mixture_of_other_formulas": [{"formula": "Ra2WO5", "space_group": "Pnma", "share_of_atoms": 0.4, "formation_energy_eV_per_atom": -2.86, "structure_is_by_analogy": true}, {"formula": "K2WO4", "space_group": "C2/m", "share_of_atoms": 0.35, "formation_energy_eV_per_atom": -2.372, "structure_is_from": "the Materials Project"}, {"formula": "Eu2O3", "space_group": "Ia-3", "share_of_atoms": 0.25, "formation_energy_eV_per_atom": -3.137}], "energy_above_that_mixture_meV_per_atom": 1}, "structure": {"cell": {"a": 8.468}, "sites": [["K", "4a", 0, 0, 0], ["Ra", "4b", 0.5, 0.5, 0.5], ["Eu", "4c", 0.25, 0.25, 0.25], ["W", "4d", 0.75, 0.75, 0.75], ["O", "24g", 0.5222, 0.25, 0.25]], "relaxed_in": "r²SCAN", "before_relaxation": {"source": "a guess, made by putting other elements into another crystal's structure, with its cell estimated from like compounds, by learned potentials and a fit to DFT's volumes", "space_group": "F-43m", "cell": {"a": 8.5}, "sites": [["K", "4a", 0, 0, 0], ["Ra", "4b", 0.5, 0.5, 0.5], ["Eu", "4c", 0.25, 0.25, 0.25], ["W", "4d", 0.75, 0.75, 0.75], ["O", "24g", 0.5211, 0.25, 0.25]]}}, "notes_on_the_results": {"notes": ["Through its 12 O, Ra shares faces with 4 Eu and 4 W, and corners with 12 Ra. Through its 6 O, Eu shares faces with 4 Ra, and corners with 6 W. Through its 6 O, W shares faces with 4 Ra, and corners with 6 Eu. That count leaves out K.", "The formation energy is relative to bcc K, bcc Ra, distorted bcc Eu (antiferromagnetic in r²SCAN), bcc W and O₂ molecules.", "The relaxed crystal is itself among the listed phases, one built by analogy with a form of KBaEuWO₆.", "Its Eu has a moment of about 6 μB, which marks it as trivalent, or nearly so. The real trivalent ion has no moment in its ground state, since its orbital moment, which is left out here, cancels its spin. r²SCAN also puts its one empty majority-spin 4f level at or just above the Fermi level, which closes any real gap or makes it far too narrow.", "The magnetic order is undecided, since the lowest states are too close to rank with confidence.", "A distortion to a lower symmetry strains the crystal by up to 0.4%, which is averaged out in the structure that is given.", "The band gap is indirect, from Γ to L. Both edges of the gap belong to the majority spin. The least direct gap within one spin lies at L."]}, "run_times": {"relaxation_and_ground_state": ["r²SCAN single point, 15 runs (spin-polarised): from 20 s (10 atoms, 4×4×4 k-mesh) to 2.4 min (20 atoms, 64 k-points, light settings) on 4 vCPUs (Intel Xeon), summing to 14 min.", "r²SCAN single point, 4 runs (20 atoms, spin-polarised): from 33 s (150 k-points) to 90 s (140 k-points) on 16 vCPUs (Intel Xeon), summing to 4.3 min.", "r²SCAN relaxation, 3 runs (spin-polarised): from 28 s (10 atoms, 6×6×6 k-mesh, 4 steps) to 77 s (20 atoms, 150 k-points, 5 steps) on 16 vCPUs (Intel Xeon), summing to 2.9 min.", "r²SCAN single point with band energies, 2 runs (10 atoms, 7×7×7 k-mesh, spin-polarised): 43 s (bands at 103 k-points) and 46 s (bands at 29 k-points) on 16 vCPUs (Intel Xeon).", "r²SCAN single point with band energies, 2 runs (10 atoms, spin-polarised): 59 s (108 k-points, bands at 14 k-points) and 1.7 min (7×7×7 k-mesh, bands at 7 k-points) on 4 vCPUs (Intel Xeon).", "r²SCAN+SOC single point with band energies (10 atoms, 108 k-points, bands at 14 k-points): 4.4 min on 16 vCPUs (Intel Xeon).", "Together these used 4.6 vCPU-hours."]}}